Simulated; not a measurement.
{"formula": "BaAu4Sn12", "space_group": "Im-3", "property": "orbital make-up of the electronic states", "method": {"name": "r²SCAN, with Löwdin's projections of the states", "program": "our DFT code", "known_error": "In our tests on 61 crystals, our DFT code and VASP agreed within 0.05 eV on a centre and 1 point on a share nine times in ten, but another choice of orbitals often changes a share by 10 to 60% of itself, and typically moves a centre by 0.1 eV, or by 0.3 for an early metal's d and 0.7 for a metal's p."}, "notes": ["Our DFT code projects the states on free atoms' orbitals, made orthogonal by Löwdin's method, and our own script averages over energy, so counts and shares are approximate.", "A shell's centre is the mean energy of the middle 80% of its filled states, over all its element's atoms, and its marks are the means around their 10% and 90% points. Its count includes its share of the bonds, so a formally empty shell has one too.", "Energies are from the Fermi level, and states are counted down to −12 eV, or −17 for Ba 5p, Sn 5s and Sn 5p. A shell may have gaps between its marks, so its centre is a mean and needn't be a level. Weight in a distant band can pull a mark far out, and the centre too.", "Densities of states are of both spins, and are converged to about 5%, except beside narrow peaks and in dips. Those at the Fermi level are averaged over about 0.1 eV, so beside a steep edge they take in its tail.", "The rest of the states lies in shells that aren't named, such as most elements' outer s, or in no orbital, as between the atoms. Most metals' empty p shells aren't projected on, so their neighbours' counts and shares take in part of that weight.", "The empty d shell of Ba is projected on for the shares, and not for the counts.", "The d shell of Ba is wide enough to take in part of the neighbours' states, so its weight at the Fermi level can be too high.", "These states are calculated without spin–orbit coupling, which would split Au 5d, Ba 5p and Sn 5p."], "structure": {"cell": {"a": 9.666}, "sites": [["Ba", "2a", 0, 0, 0], ["Au", "8c", 0.25, 0.25, 0.25], ["Sn", "24g", 0, 0.1553, 0.3512]], "relaxed_in": "r²SCAN", "starting_structure": "a calculated one from the Open Quantum Materials Database"}, "values": {"filled_shells": {"Ba 5p": {"electrons_per_atom": 6.0, "centre_eV": -14.05, "lower_mark_eV": -14.1, "upper_mark_eV": -13.8}, "Au 5d": {"electrons_per_atom": 9.5, "centre_eV": -5.32, "lower_mark_eV": -6.5, "upper_mark_eV": -4.3}, "Sn 5s": {"electrons_per_atom": 1.6, "centre_eV": -7.07, "lower_mark_eV": -9.7, "upper_mark_eV": -2.5}, "Sn 5p": {"electrons_per_atom": 2.7, "centre_eV": -2.84, "lower_mark_eV": -7.4, "upper_mark_eV": -0.5}}, "states_at_the_fermi_level_per_eV_per_atom": 0.33, "mean_states_per_eV_per_atom_in_ranges_from_the_fermi_level": {"−1.5 to 0 eV": 0.52, "−0.3 to 0 eV": 0.45, "0 to 0.3 eV": 0.28, "0 to 1.5 eV": 0.33}, "shares_at_the_fermi_level_percent": {"Sn 5p": 82, "Sn 5s": 6, "Ba 5d": 3, "Au 5d": 2, "the rest": 7}, "states_at_the_fermi_level_per_eV_per_atom_of_its_element": {"Ba 5d": 0.17, "Au 5d": 0.029, "Sn 5s": 0.029, "Sn 5p": 0.38}}, "ground_state": {"method": "r²SCAN", "program": "our DFT code", "energy_above_hull_meV_per_atom": 0, "magnetic_order": "none"}, "notes_on_the_results": {"notes": ["Within 1.5 eV of the Fermi level the density of states, per eV and atom and averaged over about 0.1 eV, is highest (0.65) at the lower end of that range. Within 1.5 eV of the Fermi level it is lowest (0.17) at +0.45 eV."]}, "run_times": {"this_property": ["Our DFT code, r²SCAN single point with density of states, 2 runs (17 atoms, 5×5×5 k-mesh, 10×10×10 k-mesh for the density of states): 40 to 48 s each on 16 vCPUs (Intel Xeon).", "Of these, the runs added for the analysis of the shells (methods run: r²SCAN) used 11 vCPU-minutes.", "Of these, the runs added for the analysis of the Fermi level (methods run: r²SCAN) used 13 vCPU-minutes.", "A calculation may also rest on runs that weren't added for it."]}}